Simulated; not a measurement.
{"formula": "Co2NiRh3", "space_group": "Cmmm", "property": "electric field gradients and quadrupole couplings", "method": {"name": "r²SCAN", "program": "our DFT code", "known_error": "In our tests on 74 crystals, none a known magnet or with a U, 83 quadrupole couplings lay typically 10% from the measured ones, but small ones can be far off, and in four salts with nearly degenerate d orbitals Fe's Mössbauer splittings were mostly 1.6 to 3 times too large."}, "notes": ["The gradients are for atoms at rest. Vzz is the tensor's principal value of largest size. A coupling is the size of eQVzz/h, for the isotope's tabulated quadrupole moment Q (Stone, IAEA, INDC(NDS)-0833, 2021). A site's number counts its element's sites in the structure's order.", "The gradient at Ni is less sure than the known error says. In our repeats of gradients over 0.3 × 10²¹ V/m² that passed our other checks, our DFT code's and VASP's sizes differed by over a quarter at 17 of 48 sites of Ni and 12 of 44 of Ir, against 4% of all others.", "The gradients are those of the magnetic state, whose order, uneven filling of the orbitals or slight distortion can give a site a gradient or an asymmetry that the structure's symmetry forbids. Where it makes a site's atoms differ, the largest is given. An NQR line leaves out the hyperfine field of that order, which would split it.", "The remaining notes are on the crystal's structure and ground state.", "r²SCAN puts the magnetic metals Cr, Fe and Co too low in energy beside many of their compounds, so one that has been made can seem unstable, most of all where that element is among its competing phases.", "r²SCAN can give a metal moments that are too large, or that the real one lacks, and can choose the wrong order."], "caution": "Some of these results are doubtful; see the notes after them.", "values": {"sites": {"Co1": {"Vzz_1e21_V_per_m2": 1.49, "asymmetry": 0.03, "Vzz_axis": "along c", "isotope": "59Co", "quadrupole_coupling_size_MHz": 15.2, "highest_NQR_line_MHz": 3.25}, "Co2": {"Vzz_1e21_V_per_m2": -1.5, "asymmetry": 0.17, "Vzz_axis": "along a", "isotope": "59Co", "quadrupole_coupling_size_MHz": 15.2, "highest_NQR_line_MHz": 3.24}, "Co3": {"Vzz_1e21_V_per_m2": 1.79, "asymmetry": 0.03, "Vzz_axis": "along c", "isotope": "59Co", "quadrupole_coupling_size_MHz": 18.2, "highest_NQR_line_MHz": 3.9}, "Ni": {"Vzz_1e21_V_per_m2": -0.58, "asymmetry": 0.3, "isotope": "61Ni", "quadrupole_coupling_size_MHz": 2.27, "highest_NQR_line_MHz": 1.15}, "Rh1": {"Vzz_1e21_V_per_m2": 0.93, "asymmetry": 0.43}, "Rh2": {"Vzz_1e21_V_per_m2": 0.94, "asymmetry": 0.76}}}, "structure": {"cell": {"a": 3.774, "b": 11.286, "c": 7.103}, "sites": [["Co", "2a", 0, 0, 0], ["Co", "2d", 0, 0, 0.5], ["Co", "4i", 0, 0.334, 0], ["Ni", "4j", 0, 0.3324, 0.5], ["Rh", "4l", 0, 0.5, 0.2509], ["Rh", "8n", 0, 0.1667, 0.2504]], "relaxed_in": "r²SCAN", "starting_structure": "a calculated one from the Alexandria database"}, "ground_state": {"method": "r²SCAN", "program": "our DFT code", "energy_above_hull_meV_per_atom": 42, "magnetic_order": "ferromagnetic"}, "notes_on_the_results": {"notes": ["By Löwdin's projections, Co1's d orbitals hold 7.58 electrons, and dxy + dx²−y² − (dxz + dyz)/2 − dz² is +0.09, with z along the axis of Vzz; Co2's d orbitals hold 7.57 electrons, and dxy + dx²−y² − (dxz + dyz)/2 − dz² is −0.08, with z along the axis of Vzz; Co3's d orbitals hold 7.59 electrons, and dxy + dx²−y² − (dxz + dyz)/2 − dz² is +0.11, with z along the axis of Vzz. These counts move charge from anions to cations, so they compare only between sites with like neighbours, and to about 0.03 electron. A positive imbalance makes Vzz more positive, but uneven p orbitals, which aren't counted, often outweigh it.", "At Ni, Rh1 and Rh2, a coarser mesh of k-points may change the gradient by up to a quarter, or by 0.04 × 10²¹ V/m² where it is small.", "The remaining notes are on the crystal's structure and ground state.", "The ground state leaves out spin–orbit coupling, which is strong on Rh, and can change or remove the moments, and with them the order and any gap."]}, "run_times": {"this_property": ["Our DFT code, r²SCAN single point with electric field gradients, 2 runs (12 atoms, spin-polarised): 89 s (600 k-points) and 3.1 min (1,152 k-points) on 16 vCPUs (Intel Xeon).", "Our DFT code, r²SCAN single point (12 atoms, 600 k-points, spin-polarised): 44 s on 16 vCPUs (AMD EPYC).", "Together these used 85 vCPU-minutes."]}}